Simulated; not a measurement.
{"formula": "Ba2FeS3", "space_group": "Pnma", "property": "orbital make-up of the electronic states", "method": {"name": "r²SCAN+rVV10, with Löwdin's projections of the states", "program": "our DFT code", "known_error": "In our tests on 61 crystals, our DFT code and VASP agreed within 0.05 eV on a centre and 1 point on a share nine times in ten, but another choice of orbitals often changes a share by 10 to 60% of itself, and typically moves a centre by 0.1 eV, or by 0.3 for an early metal's d and 0.7 for a metal's p."}, "notes": ["Our DFT code projects the states on free atoms' orbitals, made orthogonal by Löwdin's method, and our own script averages over energy, so counts and shares are approximate.", "A shell's centre is the mean energy of the middle 80% of its filled states, over all its element's atoms, and its marks are the means around their 10% and 90% points. Its count includes its share of the bonds, so a formally empty shell has one too.", "Energies are from the valence-band top, and states are counted down to −12 eV, or −17 for Ba 5p and S 3p. A shell may have gaps between its marks, so its centre is a mean and needn't be a level. Weight in a distant band can pull a mark far out, and the centre too.", "The shares of the highest filled and the lowest empty state are means over any states that are degenerate with them. Those within 0.3 eV can differ, since a flatter band nearby can outweigh that state.", "The rest of the states lies in shells that aren't named, such as most elements' outer s, or in no orbital, as between the atoms. Most metals' empty p shells aren't projected on, so their neighbours' counts and shares take in part of that weight.", "The empty d shell of Ba is projected on for the shares, and not for the counts.", "The d shell of Ba is wide enough to take in part of the neighbours' states, so its weight in the filled states can be too high.", "These states are calculated without spin–orbit coupling, which would split Ba 5p.", "The remaining notes are on the crystal's structure and ground state.", "r²SCAN's large moments can open a gap in a chalcogenide or pnictide of Fe, Co or Ni that is really a metal, as FeSe is, though a real gap may also be over twice as wide.", "r²SCAN+rVV10 can choose the wrong magnetic order, or give one to a crystal that really has none.", "r²SCAN puts the magnetic metals Cr, Fe and Co too low in energy beside many of their compounds, so this crystal's energy above the hull may be too high."], "values": {"filled_shells": {"Ba 5p": {"electrons_per_atom": 6.0, "centre_eV": -13.15, "lower_mark_eV": -14.1, "upper_mark_eV": -11.9}, "Fe 3d": {"electrons_per_atom": 6.4, "centre_eV": -3.35, "lower_mark_eV": -4.9, "upper_mark_eV": -0.7}, "S 3p": {"electrons_per_atom": 5.3, "centre_eV": -3.03, "lower_mark_eV": -4.8, "upper_mark_eV": -1.7}}, "shares_within_0.3_eV_of_the_valence_band_top_percent": {"Fe 3d": 75, "S 3p": 15, "Ba 5d": 6, "the rest": 4}, "shares_within_0.3_eV_of_the_conduction_band_bottom_percent": {"Fe 3d": 73, "S 3p": 12, "Ba 5d": 10, "the rest": 5}, "shares_of_the_highest_filled_state_percent": {"Fe 3d": 73, "S 3p": 20, "Ba 5d": 3, "the rest": 4}, "shares_of_the_lowest_empty_state_percent": {"Fe 3d": 77, "Ba 5d": 11, "S 3p": 8, "the rest": 4}}, "structure": {"cell": {"a": 8.638, "b": 4.284, "c": 17.022}, "sites": [["Ba", "4c", 0.0891, 0.25, 0.2093], ["Ba", "4c", 0.2505, 0.25, 0.9527], ["Fe", "4c", 0.1276, 0.25, 0.6338], ["S", "4c", 0.1726, 0.25, 0.7698], ["S", "4c", 0.3648, 0.25, 0.5688], ["S", "4c", 0.4868, 0.25, 0.1054]], "relaxed_in": "r²SCAN+rVV10", "starting_structure": "a calculated one from the Open Quantum Materials Database"}, "ground_state": {"method": "r²SCAN+rVV10", "program": "our DFT code", "energy_above_hull_meV_per_atom": 21, "magnetic_order": "antiferromagnetic"}, "notes_on_the_results": {"notes": ["The highest energy at which Ba 5p holds most of the states is −12.78 eV, with no empty range between that and the next filled states.", "The remaining notes are on the crystal's structure and ground state.", "Another structure of this formula, one from the Materials Project in space group Pnma too but with its atoms arranged differently, lies 10 meV per atom below the crystal."]}, "run_times": {"this_property": ["Our DFT code, r²SCAN+rVV10 single point with density of states, 2 runs (48 atoms, 48 k-points, 196-point k-mesh for the density of states, spin-polarised): 8.9 to 10 min each on 16 vCPUs (AMD EPYC).", "Of these, the runs added for the analysis of the shells (methods run: r²SCAN+rVV10) used 2.4 vCPU-hours.", "Of these, the runs added for the analysis of the band edges (methods run: r²SCAN+rVV10) used 2.7 vCPU-hours.", "A calculation may also rest on runs that weren't added for it."]}}